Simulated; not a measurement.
{"material": "amorphous Mg₀.₆P₀.₄O₁.₆ on monolayer WS₂", "family": "amorphous insulators on monolayer channels", "design": {"channel": "WS2", "host": "Mg", "guest": "P", "share": 0.4, "nitrogen": 0}, "what": "one periodic stack of amorphous Mg₀.₆P₀.₄O₁.₆ and monolayer WS₂, with two interfaces", "formula": "Mg30W12H8O84P20S24", "method": "A stack is periodic, with one perfect trigonal prismatic sheet of 12 formula units between the two faces of a film of the insulator. The film was melted and quenched alone by the learned potential PET-MAD, with every mass set to 25 u, and four hydrogens on each face, which extra anions balance (two H₂O in an oxide). Restraints kept it within 21 Å, the anions apart, and each hydrogen on an anion near its face. That potential, with D3's dispersion, laid the sheet on the film and set the stack's height. Then r²SCAN+rVV10 relaxed its atoms for up to about eight steps at Γ, and r²SCAN at one other k-point lined up the sheet and the film's middle by the potentials at their atoms. The insulator's edges are medians over 6 cells of the glass alone, which PET-MAD quenched and r²SCAN relaxed. They are from PBE0 with 1/ε∞ of exact exchange, in one snapshot of PET-MAD's zero-point and 300 K vibrations. The sheet is cut from the 2H crystal, as r²SCAN+rVV10 relaxes that. Its edges are the free sheet's in HSE06, each moved as spin–orbit coupling moves r²SCAN's. The code is our DFT code, but for the crystal, the spin–orbit shifts and the glass's ε∞, which are VASP's.", "check_against_measurements": {"summary": "This method failed its check, against 20 barriers for holes by photoemission on MoS₂ and WS₂ of one or more layers. A change of insulator was 1.31 eV off (root mean square), where 0.5 was allowed and predicting no change gives 1.28. The values were 1.0 eV off, and the worst, one each of TiO₂ and ZnO, 2.5 eV. Three changes of channel on silica were 0.95 eV off, against 0.57. Six conduction edges by internal photoemission were from 0.4 eV too low to 1.4 eV too high. These figures are from before hydrogen was tethered to the anions in the melt. The channel's gap, which the barrier for electrons subtracts, is unchecked, as are the density, the permittivity and the bonds.", "properties": {}}, "caveats": ["The barriers rest on the dipoles of the film's faces, which the potential and the assumed amount of hydrogen set, and the standard errors leave that out. The potential feels no long-range field, and nothing keeps a film unpolarised. So a stack's barriers are for the film's middle, between faces whose own can differ by 2 eV. An insulator that is grown on a sheet may meet it quite differently, and its screening of the sheet's gap isn't included.", "A stack has a gap if r²SCAN gives it over 0.3 eV at its one k-point. The others are averaged in, and the mean is unsound if they are the majority.", "By our own rule, a cell is partly crystallised if its cations' strongest Bragg peak is over half a perfect crystal's. Glassy ones have 0.15 to 0.4 of it, and some lie between.", "The hybrid's gaps of these glasses can miss those of real films by about 2 eV either way. Silica's is 9.9 eV against a measured 8.9 (Afanas'ev and Stesmans, 2000).", "The quick quench leaves defects in some films, such as molecules of water, or silicon with under four anions."], "this_stack": {"electron_barrier_ev": 3.065, "hole_barrier_ev": 3.244, "r2scan_gap_at_one_k_point_ev": 2.481}, "mean_of_all_stacks": {"electron_barrier_ev": 3.251, "hole_barrier_ev": 3.06, "percent_with_a_gap": 62.5}, "partly_crystallised": false, "strongest_bragg_peak_of_the_cations": 0.201, "closest_pair_across_without_hydrogen": {"atoms": "S–Mg", "angstrom": 2.91}, "hydrogens_on_no_anion": 0, "oxygens_with_two_or_more_hydrogens": 1, "quench_ps": 15.3, "structure_from_learned_potential": {"lattice_angstrom": [[10.97, 0.0, 0.0], [-5.485, 9.5, 0.0], [0.0, 0.0, 27.35]], "sites_fractional": [["W", 0.1646, 0.6592, 0.0481], ["S", 0.8307, 0.3255, 0.9913], ["S", 0.8318, 0.3251, 0.1056], ["W", 0.331, 0.9917, 0.0485], ["S", 0.9969, 0.6578, 0.9914], ["S", 0.998, 0.6589, 0.1054], ["W", 0.1639, 0.1581, 0.048], ["S", 0.8308, 0.8243, 0.9909], ["S", 0.8313, 0.8267, 0.1052], ["W", 0.3307, 0.4922, 0.0484], ["S", 0.9981, 0.1595, 0.9906], ["S", 0.9961, 0.1571, 0.1041], ["W", 0.4975, 0.8258, 0.0482], ["S", 0.1646, 0.4921, 0.9911], ["S", 0.164, 0.4924, 0.1049], ["W", 0.4972, 0.3251, 0.0487], ["S", 0.1648, 0.9917, 0.991], ["S", 0.1637, 0.9925, 0.1054], ["W", 0.6645, 0.6588, 0.0485], ["S", 0.3311, 0.3257, 0.9914], ["S", 0.3289, 0.325, 0.1055], ["W", 0.8302, 0.9913, 0.0473], ["S", 0.4976, 0.6584, 0.9914], ["S", 0.4972, 0.6591, 0.1055], ["W", 0.6639, 0.1589, 0.0484], ["S", 0.3313, 0.8257, 0.9911], ["S", 0.331, 0.8252, 0.1056], ["W", 0.8304, 0.4916, 0.0486], ["S", 0.4972, 0.159, 0.9916], ["S", 0.4973, 0.1587, 0.1058], ["W", 0.9975, 0.8251, 0.0482], ["S", 0.6638, 0.4916, 0.9916], ["S", 0.6639, 0.4923, 0.1058], ["W", 0.9974, 0.3254, 0.0481], ["S", 0.6635, 0.9926, 0.9907], ["S", 0.665, 0.9925, 0.105], ["O", 0.1753, 0.4549, 0.5179], ["O", 0.4439, 0.9932, 0.3151], ["P", 0.0336, 0.8736, 0.4255], ["O", 0.0999, 0.3108, 0.1916], ["Mg", 0.6313, 0.9502, 0.5732], ["Mg", 0.7877, 0.0705, 0.4765], ["Mg", 0.3501, 0.6629, 0.7617], ["O", 0.3209, 0.9492, 0.8594], ["O", 0.0633, 0.5665, 0.6065], ["Mg", 0.0842, 0.0645, 0.3229], ["P", 0.5447, 0.0626, 0.6547], ["Mg", 0.1551, 0.5102, 0.6674], ["O", 0.8215, 0.0504, 0.8555], ["O", 0.5849, 0.5841, 0.6153], ["Mg", 0.5869, 0.2071, 0.7512], ["O", 0.0508, 0.9097, 0.4799], ["Mg", 0.1674, 0.2206, 0.6672], ["Mg", 0.1418, 0.9336, 0.8599], ["O", 0.8847, 0.7563, 0.4133], ["O", 0.5206, 0.3351, 0.7701], ["Mg", 0.5877, 0.0866, 0.3641], ["O", 0.9337, 0.1911, 0.2693], ["O", 0.2816, 0.7167, 0.3779], ["P", 0.7782, 0.3477, 0.4847], ["O", 0.0941, 0.224, 0.5924], ["O", 0.403, 0.3115, 0.3826], ["Mg", 0.3435, 0.6413, 0.5377], ["O", 0.7911, 0.9069, 0.5089], ["P", 0.6653, 0.756, 0.5097], ["Mg", 0.2199, 0.9459, 0.5208], ["O", 0.7302, 0.6499, 0.2809], ["Mg", 0.3325, 0.1418, 0.616], ["O", 0.0078, 0.8684, 0.8082], ["O", 0.6429, 0.8032, 0.3692], ["O", 0.6418, 0.5023, 0.6926], ["O", 0.9415, 0.1043, 0.6614], ["O", 0.2911, 0.1409, 0.5448], ["O", 0.3507, 0.5618, 0.6241], ["Mg", 0.4539, 0.7343, 0.6682], ["Mg", 0.9061, 0.434, 0.3954], ["O", 0.2775, 0.6891, 0.6978], ["O", 0.1369, 0.4763, 0.7794], ["Mg", 0.5521, 0.5284, 0.7507], ["O", 0.0541, 0.4342, 0.4364], ["O", 0.1531, 0.8133, 0.6386], ["O", 0.1936, 0.0652, 0.6656], ["O", 0.6504, 0.5209, 0.3743], ["O", 0.2824, 0.9532, 0.2442], ["O", 0.8026, 0.5622, 0.6206], ["O", 0.4533, 0.8153, 0.8453], ["P", 0.3804, 0.3829, 0.4317], ["O", 0.9262, 0.3536, 0.335], ["O", 0.8724, 0.9271, 0.3312], ["Mg", 0.0209, 0.8889, 0.6584], ["O", 0.1474, 0.8248, 0.4156], ["P", 0.4223, 0.4782, 0.6067], ["O", 0.2781, 0.0918, 0.3167], ["O", 0.1468, 0.3838, 0.2832], ["O", 0.8098, 0.4768, 0.4534], ["O", 0.0691, 0.7707, 0.5542], ["O", 0.0126, 0.6155, 0.3635], ["O", 0.3917, 0.0175, 0.4813], ["P", 0.0078, 0.2911, 0.3157], ["O", 0.3732, 0.3413, 0.6342], ["O", 0.6139, 0.2769, 0.37], ["P", 0.3058, 0.9764, 0.3012], ["O", 0.1944, 0.3729, 0.708], ["Mg", 0.7662, 0.7197, 0.3511], ["O", 0.5298, 0.9583, 0.4201], ["O", 0.538, 0.7082, 0.7273], ["P", 0.2006, 0.3825, 0.7654], ["O", 0.7299, 0.0534, 0.3383], ["O", 0.6924, 0.186, 0.6666], ["O", 0.5602, 0.7519, 0.5483], ["O", 0.6625, 0.3064, 0.5211], ["O", 0.7914, 0.7596, 0.6634], ["O", 0.5969, 0.7023, 0.46], ["O", 0.557, 0.9292, 0.6404], ["Mg", 0.948, 0.4499, 0.7595], ["O", 0.9978, 0.2198, 0.4864], ["P", 0.5532, 0.3693, 0.3586], ["P", 0.4721, 0.9368, 0.4724], ["O", 0.9602, 0.4018, 0.6894], ["O", 0.9192, 0.3887, 0.5159], ["Mg", 0.2141, 0.2736, 0.5328], ["O", 0.0834, 0.0608, 0.8753], ["Mg", 0.0501, 0.1605, 0.422], ["Mg", 0.7397, 0.8365, 0.7282], ["P", 0.95, 0.0935, 0.6051], ["Mg", 0.4639, 0.2239, 0.5067], ["O", 0.3769, 0.5105, 0.4157], ["Mg", 0.7378, 0.0942, 0.8029], ["P", 0.0878, 0.2553, 0.2409], ["O", 0.8275, 0.0941, 0.5794], ["O", 0.3144, 0.8279, 0.7795], ["O", 0.4529, 0.0311, 0.701], ["P", 0.1419, 0.7246, 0.5939], ["P", 0.0438, 0.3797, 0.4874], ["O", 0.5981, 0.0012, 0.5081], ["Mg", 0.4556, 0.7215, 0.4118], ["O", 0.7828, 0.2611, 0.766], ["P", 0.4032, 0.9182, 0.8219], ["O", 0.3579, 0.4771, 0.779], ["P", 0.7118, 0.6014, 0.6509], ["O", 0.0553, 0.2191, 0.353], ["O", 0.5195, 0.3681, 0.3023], ["O", 0.0845, 0.0074, 0.3959], ["O", 0.8243, 0.0238, 0.7559], ["O", 0.8398, 0.0194, 0.413], ["Mg", 0.8702, 0.4347, 0.636], ["Mg", 0.9228, 0.827, 0.5399], ["O", 0.5024, 0.3981, 0.4641], ["Mg", 0.2411, 0.8459, 0.7076], ["Mg", 0.972, 0.0521, 0.8128], ["P", 0.1583, 0.7349, 0.3702], ["Mg", 0.8536, 0.1902, 0.7081], ["O", 0.7657, 0.2353, 0.4486], ["P", 0.9419, 0.7438, 0.7705], ["O", 0.2435, 0.268, 0.4541], ["O", 0.2865, 0.7647, 0.5725], ["O", 0.5363, 0.0519, 0.8054], ["O", 0.9583, 0.9581, 0.5939], ["O", 0.1794, 0.8326, 0.3233], ["O", 0.1273, 0.2362, 0.7868], ["O", 0.483, 0.0973, 0.6103], ["O", 0.7881, 0.7094, 0.764], ["P", 0.7693, 0.9555, 0.3628], ["Mg", 0.6984, 0.5761, 0.4526], ["O", 0.7353, 0.666, 0.5214], ["O", 0.3956, 0.4535, 0.5521], ["O", 0.3827, 0.7766, 0.4783], ["O", 0.1335, 0.1506, 0.2538], ["O", 0.9505, 0.6162, 0.7869], ["O", 0.032, 0.804, 0.7232], ["H", 0.2365, 0.0025, 0.2313], ["H", 0.7368, 0.7101, 0.2543], ["H", 0.6545, 0.5554, 0.2739], ["H", 0.4307, 0.2811, 0.2949], ["H", 0.1025, 0.1241, 0.9018], ["H", 0.514, 0.8518, 0.8735], ["H", 0.4406, 0.2928, 0.7915], ["H", 0.8441, 0.0715, 0.8893]]}, "structure_after_r2scan": {"lattice_angstrom": [[10.97, 0.0, 0.0], [-5.485, 9.5, 0.0], [0.0, 0.0, 27.35]], "sites_fractional": [["W", 0.1424, 0.6222, 0.0279], ["S", 0.8091, 0.2891, 0.9705], ["S", 0.8087, 0.2889, 0.0853], ["W", 0.3096, 0.9552, 0.0275], ["S", 0.9755, 0.6216, 0.9704], ["S", 0.9753, 0.6221, 0.0852], ["W", 0.1417, 0.1223, 0.0273], ["S", 0.8086, 0.7888, 0.9701], ["S", 0.8087, 0.7889, 0.085], ["W", 0.3085, 0.4554, 0.0278], ["S", 0.9745, 0.1228, 0.9706], ["S", 0.9752, 0.1213, 0.085], ["W", 0.4754, 0.7888, 0.0278], ["S", 0.1419, 0.4555, 0.9705], ["S", 0.1424, 0.4556, 0.0854], ["W", 0.4752, 0.2888, 0.0276], ["S", 0.1418, 0.9539, 0.9703], ["S", 0.1423, 0.9557, 0.0846], ["W", 0.6422, 0.6222, 0.0276], ["S", 0.3088, 0.2894, 0.9702], ["S", 0.308, 0.2882, 0.085], ["W", 0.8086, 0.9555, 0.0276], ["S", 0.4752, 0.6223, 0.9703], ["S", 0.4755, 0.6221, 0.085], ["W", 0.6422, 0.1225, 0.0278], ["S", 0.3091, 0.788, 0.9703], ["S", 0.3091, 0.7891, 0.0853], ["W", 0.8086, 0.4554, 0.0278], ["S", 0.4761, 0.1226, 0.9702], ["S", 0.4753, 0.1223, 0.085], ["W", 0.9747, 0.788, 0.0277], ["S", 0.6422, 0.4555, 0.9702], ["S", 0.6417, 0.4555, 0.085], ["W", 0.9755, 0.289, 0.0282], ["S", 0.6416, 0.9555, 0.9702], ["S", 0.6423, 0.9557, 0.0851], ["O", 0.1959, 0.4675, 0.5172], ["O", 0.4554, 0.0086, 0.3294], ["P", 0.0385, 0.88, 0.4328], ["O", 0.0591, 0.2473, 0.1881], ["Mg", 0.6594, 0.9551, 0.5796], ["Mg", 0.8021, 0.0757, 0.4842], ["Mg", 0.3549, 0.6905, 0.7641], ["O", 0.3199, 0.9563, 0.8658], ["O", 0.0592, 0.5738, 0.6103], ["Mg", 0.0861, 0.0539, 0.3268], ["P", 0.5654, 0.1018, 0.6517], ["Mg", 0.1586, 0.5334, 0.671], ["O", 0.8319, 0.0824, 0.8541], ["O", 0.5785, 0.5862, 0.6272], ["Mg", 0.5816, 0.2345, 0.7561], ["O", 0.0558, 0.9276, 0.486], ["Mg", 0.1785, 0.2256, 0.6932], ["Mg", 0.1443, 0.9565, 0.8641], ["O", 0.8898, 0.7618, 0.4214], ["O", 0.5096, 0.3542, 0.7796], ["Mg", 0.6048, 0.0971, 0.3768], ["O", 0.9239, 0.1741, 0.2735], ["O", 0.2879, 0.7225, 0.3874], ["P", 0.7942, 0.3534, 0.4893], ["O", 0.1124, 0.2418, 0.5938], ["O", 0.433, 0.3029, 0.3931], ["Mg", 0.345, 0.649, 0.549], ["O", 0.793, 0.9101, 0.5203], ["P", 0.6693, 0.7556, 0.5188], ["Mg", 0.2251, 0.9542, 0.5252], ["O", 0.7326, 0.6509, 0.289], ["Mg", 0.3202, 0.1483, 0.6248], ["O", 0.9962, 0.8763, 0.8165], ["O", 0.6497, 0.8091, 0.3779], ["O", 0.6498, 0.5159, 0.7038], ["O", 0.9717, 0.1325, 0.6679], ["O", 0.2916, 0.1421, 0.5525], ["O", 0.3479, 0.5723, 0.6269], ["Mg", 0.4506, 0.7597, 0.6696], ["Mg", 0.9121, 0.4308, 0.3953], ["O", 0.2779, 0.7198, 0.7015], ["O", 0.1262, 0.4864, 0.7852], ["Mg", 0.5492, 0.5485, 0.7579], ["O", 0.0618, 0.4257, 0.4362], ["O", 0.1339, 0.8194, 0.6417], ["O", 0.2008, 0.0631, 0.6818], ["O", 0.6653, 0.5278, 0.3823], ["O", 0.301, 0.945, 0.2554], ["O", 0.7992, 0.5687, 0.6289], ["O", 0.4285, 0.8141, 0.8299], ["P", 0.4011, 0.3825, 0.4385], ["O", 0.9607, 0.3709, 0.3336], ["O", 0.876, 0.9271, 0.3384], ["Mg", 0.011, 0.8985, 0.6662], ["O", 0.1484, 0.823, 0.4272], ["P", 0.4173, 0.48, 0.6166], ["O", 0.2885, 0.1049, 0.3186], ["O", 0.1479, 0.3533, 0.2758], ["O", 0.8217, 0.4786, 0.4567], ["O", 0.0711, 0.7748, 0.5554], ["O", 0.0208, 0.6226, 0.3698], ["O", 0.4056, 0.0242, 0.4919], ["P", 0.0201, 0.2857, 0.3149], ["O", 0.366, 0.3475, 0.6475], ["O", 0.6587, 0.299, 0.3726], ["P", 0.3188, 0.9863, 0.3114], ["O", 0.219, 0.4183, 0.7115], ["Mg", 0.7704, 0.7228, 0.3591], ["O", 0.5393, 0.9611, 0.43], ["O", 0.5321, 0.7249, 0.729], ["P", 0.2039, 0.4097, 0.7684], ["O", 0.7436, 0.0631, 0.3485], ["O", 0.7204, 0.2199, 0.6551], ["O", 0.5642, 0.751, 0.5575], ["O", 0.6874, 0.3186, 0.5287], ["O", 0.7879, 0.77, 0.6694], ["O", 0.6042, 0.7054, 0.4687], ["O", 0.5632, 0.9588, 0.6405], ["Mg", 0.9412, 0.4657, 0.7624], ["O", 0.0148, 0.2251, 0.491], ["P", 0.5786, 0.3763, 0.3657], ["P", 0.4837, 0.9416, 0.4826], ["O", 0.967, 0.4203, 0.6942], ["O", 0.9402, 0.3986, 0.5177], ["Mg", 0.2283, 0.28, 0.5354], ["O", 0.1113, 0.1078, 0.8679], ["Mg", 0.066, 0.1702, 0.4249], ["Mg", 0.7335, 0.8488, 0.7318], ["P", 0.9757, 0.1169, 0.6112], ["Mg", 0.484, 0.2207, 0.5283], ["O", 0.4008, 0.5082, 0.4177], ["Mg", 0.7337, 0.1108, 0.8021], ["P", 0.0632, 0.2116, 0.2392], ["O", 0.8473, 0.1095, 0.5872], ["O", 0.2956, 0.8801, 0.778], ["O", 0.4908, 0.0866, 0.7009], ["P", 0.1364, 0.7319, 0.5984], ["P", 0.0608, 0.3851, 0.4889], ["O", 0.6118, 0.007, 0.5172], ["Mg", 0.4625, 0.7211, 0.4212], ["O", 0.7746, 0.2756, 0.7649], ["P", 0.3922, 0.9411, 0.821], ["O", 0.3548, 0.5022, 0.7887], ["P", 0.7108, 0.609, 0.6598], ["O", 0.0682, 0.2181, 0.3537], ["O", 0.5321, 0.3714, 0.3108], ["O", 0.0946, 0.008, 0.3997], ["O", 0.8232, 0.0403, 0.7561], ["O", 0.8544, 0.0227, 0.4209], ["Mg", 0.8639, 0.4337, 0.6394], ["Mg", 0.9313, 0.8416, 0.5472], ["O", 0.5167, 0.4033, 0.4747], ["Mg", 0.2309, 0.8796, 0.7089], ["Mg", 0.9757, 0.0734, 0.8117], ["P", 0.1647, 0.7414, 0.3803], ["Mg", 0.8589, 0.2105, 0.7087], ["O", 0.7732, 0.2341, 0.4549], ["P", 0.9263, 0.7525, 0.7784], ["O", 0.2583, 0.2696, 0.4578], ["O", 0.2871, 0.7758, 0.5823], ["O", 0.5332, 0.0721, 0.8101], ["O", 0.9787, 0.9766, 0.602], ["O", 0.1898, 0.8504, 0.3362], ["O", 0.1311, 0.2506, 0.7781], ["O", 0.4899, 0.1327, 0.6102], ["O", 0.7732, 0.7238, 0.7735], ["P", 0.7784, 0.9596, 0.3714], ["Mg", 0.7114, 0.5798, 0.4614], ["O", 0.7454, 0.6713, 0.53], ["O", 0.4032, 0.4482, 0.5624], ["O", 0.3919, 0.7815, 0.4886], ["O", 0.1017, 0.1028, 0.2544], ["O", 0.9318, 0.6225, 0.7939], ["O", 0.011, 0.8106, 0.7304], ["H", 0.2474, 0.9804, 0.2385], ["H", 0.7352, 0.7121, 0.2632], ["H", 0.6584, 0.5558, 0.2817], ["H", 0.4422, 0.2824, 0.3057], ["H", 0.1528, 0.1936, 0.8861], ["H", 0.4815, 0.8182, 0.8587], ["H", 0.4375, 0.3179, 0.8042], ["H", 0.8541, 0.1129, 0.8873]]}, "definitions": "The barrier for holes is the channel's valence edge less the insulator's, and that for electrons is the insulator's conduction edge less the channel's. By our own rule, the glass's valence edge passes over one filled level for every 20 anions, which in oxides usually puts it 0.2 to 0.7 eV under the highest, and with nitrogen can put it further. Its conduction edge passes over up to as many empty levels that are spread over fewer than ten atoms.", "run_times": ["r²SCAN and HSE06 on the channel in our DFT code, 2 runs (3 to 12 atoms): 22 to 28 s each on 16 vCPUs (AMD EPYC, Intel Xeon).", "melt, quench and vibrations of the glass with PET-MAD, 6 runs (117 atoms): 2,552 to 2,746 s each on 4 vCPUs (AMD EPYC).", "r²SCAN relaxation of the glass in our DFT code, 6 runs (117 atoms): 123 to 1,277 s each on 16 vCPUs (AMD EPYC, Intel Xeon).", "levels of the glass in our DFT code, once with HSE06 and twice with dielectric-dependent PBE0, 6 runs (117 atoms): 252 to 378 s each on 16 vCPUs (AMD EPYC, Intel Xeon).", "melt and quench of the film with PET-MAD, 16 runs (142 atoms): 2,325 to 3,486 s each on 4 vCPUs (AMD EPYC).", "relaxation of the sheet on the film with PET-MAD and D3, 16 runs (178 atoms): 477 to 823 s each on 4 vCPUs (AMD EPYC, Intel Xeon).", "r²SCAN+rVV10 relaxation of the stack in our DFT code, 16 runs (178 atoms): 69 to 253 s each on 16 vCPUs (AMD EPYC, Intel Xeon)."]}